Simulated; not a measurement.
{"formula": "Ca2HfTaP4", "space_group": "P2/m", "property": "orbital make-up of the electronic states", "method": {"name": "r²SCAN, with Löwdin's projections of the states", "program": "our DFT code", "known_error": "In our tests on 61 crystals, our DFT code and VASP agreed within 0.05 eV on a centre and 1 point on a share nine times in ten, but another choice of orbitals often changes a share by 10 to 60% of itself, and typically moves a centre by 0.1 eV, or by 0.3 for an early metal's d and 0.7 for a metal's p."}, "notes": ["Our DFT code projects the states on free atoms' orbitals, made orthogonal by Löwdin's method, and our own script averages over energy, so counts and shares are approximate.", "A shell's centre is the mean energy of the middle 80% of its filled states, over all its element's atoms, and its marks are the means around their 10% and 90% points. Its count includes its share of the bonds, so a formally empty shell has one too.", "Energies are from the Fermi level, and states are counted down to −17 eV. A shell may have gaps between its marks, so its centre is a mean and needn't be a level. Weight in a distant band can pull a mark far out, and the centre too.", "Densities of states are of both spins, and are converged to about 5%, except beside narrow peaks and in dips. Those at the Fermi level are averaged over about 0.1 eV, so beside a steep edge they take in its tail.", "The rest of the states lies in shells that aren't named, such as most elements' outer s, or in no orbital, as between the atoms. Most metals' empty p shells aren't projected on, so their neighbours' counts and shares take in part of that weight.", "The empty d shell of Ca is projected on for the shares, and not for the counts.", "The d shell of Ca is wide enough to take in part of the neighbours' states, so its weight at the Fermi level can be too high.", "These states are calculated without spin–orbit coupling, which would split Hf 5d and Ta 5d."], "structure": {"cell": {"a": 6.495, "b": 3.743, "c": 6.926, "beta": 108.08}, "sites": [["Ca", "1a", 0, 0, 0], ["Ca", "1e", 0.5, 0.5, 0], ["Hf", "1f", 0, 0.5, 0.5], ["Ta", "1g", 0.5, 0, 0.5], ["P", "2m", 0.2467, 0, 0.721], ["P", "2n", 0.2666, 0.5, 0.2817]], "relaxed_in": "r²SCAN", "starting_structure": "a calculated one from the Alexandria database"}, "values": {"filled_shells": {"Hf 5d": {"electrons_per_atom": 2.9, "centre_eV": null, "lower_mark_eV": null, "upper_mark_eV": -1.4}, "Ta 5d": {"electrons_per_atom": 3.8, "centre_eV": null, "lower_mark_eV": null, "upper_mark_eV": -0.8}, "P 3p": {"electrons_per_atom": 4.2, "centre_eV": -3.19, "lower_mark_eV": -4.9, "upper_mark_eV": -1.5}}, "states_at_the_fermi_level_per_eV_per_atom": 0.27, "mean_states_per_eV_per_atom_in_ranges_from_the_fermi_level": {"−1.5 to 0 eV": 0.21, "−0.3 to 0 eV": 0.24, "0 to 0.3 eV": 0.35, "0 to 1.5 eV": 0.39}, "shares_at_the_fermi_level_percent": {"Ta 5d": 42, "P 3p": 22, "Hf 5d": 17, "Ca 3d": 11, "the rest": 8}, "states_at_the_fermi_level_per_eV_per_atom_of_its_element": {"Ca 3d": 0.12, "Hf 5d": 0.37, "Ta 5d": 0.91, "P 3p": 0.12}}, "ground_state": {"method": "r²SCAN", "program": "our DFT code", "energy_above_hull_meV_per_atom": 54, "magnetic_order": "none"}, "notes_on_the_results": {"notes": ["Part of Hf 5d lies far down, among the s bands, which pull its lower mark down to −9.7 eV, and can pull its centre too, which comes out at −3.84 eV, so neither is given as a value.", "Part of Ta 5d lies far down, among the s bands, which pull its lower mark down to −8.4 eV, and can pull its centre too, which comes out at −3.58 eV, so neither is given as a value.", "Within 1.5 eV of the Fermi level the density of states, per eV and atom and averaged over about 0.1 eV, is highest (0.59) at the upper end of that range. Within 1.5 eV of the Fermi level it is lowest (0.14) at −0.55 eV."]}, "run_times": {"this_property": ["Our DFT code, r²SCAN single point with density of states, 2 runs (8 atoms, 360 k-points, 1,980-point k-mesh for the density of states): 30 to 31 s each on 16 vCPUs (AMD EPYC).", "Of these, the runs added for the analysis of the shells (methods run: r²SCAN) used 8.3 vCPU-minutes.", "Of these, the runs added for the analysis of the Fermi level (methods run: r²SCAN) used 8.0 vCPU-minutes.", "A calculation may also rest on runs that weren't added for it."]}}